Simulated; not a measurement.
{"formula": "MnSnOCl2", "space_group": "Cmcm", "property": "relaxed structure and formation energy", "method": {"name": "r²SCAN+U+rVV10 (U = 1.7 eV on Mn)", "program": "dft", "known_error": "On oxides and halides with a U in our tests, it missed measured formation enthalpies by 0.03 eV per atom and volumes by 2% on average. Its competing phases and elements may have used any of our builds. Put on one zero, their energies agreed within 0.13 meV per atom in nine of ten, but about one magnetic run in fifty ended in another state."}, "notes": ["A learned potential took the relaxation's first steps, and DFT finished it. No distortion of lower symmetry was looked for, except any that an order of spins or orbitals brings, so the crystal may be unstable against one.", "The values with spin–orbit coupling rest on a further run, with no atom moved and the spins started along c. All the others leave it out.", "The hull is built from a list of measured and predicted phases of these elements, in the same method. Most of those were relaxed by a learned potential and then loosely by DFT, which in a few left the potential's cell as it was.", "The energies of the metals with a U, and of O₂, F₂ and Cl₂, each have a shift that is fitted to measured formation enthalpies.", "Our list of phases has no other structure of this formula, so none was compared.", "Its gap is called direct or indirect in the zone of the magnetic cell, which is twice as large as the crystal's primitive cell and folds its bands.", "In our tests on five chlorides and bromides, the gap in r²SCAN with a U was up to 1.5 eV too narrow.", "r²SCAN+U+rVV10 can choose the wrong magnetic order, or give one to a crystal that really has none."], "structure": {"cell": {"a": 3.485, "b": 13.85, "c": 8.502}, "sites": [["Mn", "4a", 0, 0, 0], ["Sn", "4c", 0, 0.336, 0.25], ["O", "4c", 0, 0.9335, 0.25], ["Cl", "8f", 0, 0.3774, 0.5649]], "relaxed_in": "r²SCAN+U+rVV10 (U = 1.7 eV on Mn)", "before_relaxation": {"source": "a calculated one from the Alexandria database", "space_group": "Cmcm", "cell": {"a": 3.566, "b": 14.733, "c": 8.639}, "sites": [["Mn", "4a", 0, 0, 0], ["Sn", "4c", 0, 0.3441, 0.25], ["O", "4c", 0, 0.9356, 0.25], ["Cl", "8f", 0, 0.3839, 0.5636]]}}, "values": {"formation_energy_eV_per_atom": -1.468, "energy_above_hull_meV_per_atom": 110, "band_gap_eV": 3.06, "gap_is_direct": false, "least_direct_gap_eV": 3.31, "density_g_per_cm3": 4.22, "volume_Å3_per_atom": 20.52, "magnetic_order": "antiferromagnetic", "kind_of_order_is_decided_in_this_method": true, "net_moment_μB_per_formula_unit": 0.0, "formation_energy_with_spin_orbit_eV_per_atom": -1.462, "band_gap_with_spin_orbit_eV": 3.04, "dimensions_of_bonding": 2, "is_polar": false, "nearest_neighbours_Å": {"Sn–O": 2.2, "Mn–O": 2.32, "Mn–Cl": 2.49}, "neighbours": {"Mn": "2 O at 2.32 Å and 4 Cl at 2.49 Å [MnO₂Cl₄ octahedron, angles 86 to 94°]", "Sn": "2 O at 2.20 Å (104° apart) and 2 Cl at 2.74 Å [SnO₂Cl₂, all to one side, with angles of 83, 104 and 156°]", "O": "2 Sn at 2.20 Å and 2 Mn at 2.32 Å", "Cl": "2 Mn at 2.49 Å and 1 Sn at 2.74 Å"}, "shortest_distances_of_other_pairs_Å": {"Mn–Mn": 3.48, "Sn–Sn": 3.48, "Mn–Sn": 3.57}, "lowest_mixture_of_other_formulas": [{"formula": "MnCl2", "space_group": "R-3m", "share_of_atoms": 0.6, "formation_energy_eV_per_atom": -1.635, "structure_is_from": "the Materials Project"}, {"formula": "SnO2", "space_group": "P4_2/mnm", "share_of_atoms": 0.3, "formation_energy_eV_per_atom": -1.989, "structure_is_from": "the Materials Project"}, {"formula": "Sn", "share_of_atoms": 0.1}], "energy_above_that_mixture_meV_per_atom": 110}, "notes_on_the_results": {"notes": ["Through its 2 O and 4 Cl, Mn shares edges with 2 Mn and 4 Sn, and corners with 2 Mn (Mn–O–Mn 133°). Through its 2 O and 2 Cl, Sn shares edges with 4 Mn, and corners with 2 Sn (Sn–O–Sn 104°).", "The strongest bonds, judged by their lengths, form layers, and the shortest contact between those is Sn–Cl at 3.77 Å.", "The formation energy is relative to Mn's fitted energy, grey Sn, O₂'s fitted energy and Cl₂'s fitted energy.", "Occupations of the d shells' natural orbitals, out of 1 for each spin, with U = 1.7 eV on Mn: Mn, majority 1.00 × 3, 0.99 × 2 and minority 0.10, 0.09, 0.03 × 3."]}, "run_times": {"relaxation_and_ground_state": ["The learned potential PET-OMat, first guess at the structure, which DFT may not use (10 atoms): 9 s on 4 vCPUs (AMD EPYC).", "r²SCAN+U+rVV10 single point, 9 runs (spin-polarised): from 14 s (10 atoms, 48 k-points, light settings) to 26 s (10 atoms, 40 k-points) on 4 vCPUs (Intel Xeon), summing to 2.9 min.", "r²SCAN+U+rVV10 single point, 4 runs (spin-polarised, light settings): from 6 s (20 atoms, 24 k-points) to 39 s (40 atoms, 36 k-points) on 16 vCPUs (Intel Xeon), summing to 63 s.", "r²SCAN+U+rVV10 relaxation, 4 runs (spin-polarised): from 8 s (10 atoms, 40 k-points, 8 steps) to 34 s (20 atoms, 120 k-points, 4 steps) on 16 vCPUs, summing to 77 s.", "r²SCAN+U+rVV10 single point with band energies, 3 runs (20 atoms, spin-polarised): from 6 s (16 k-points, bands at 12 k-points) to 27 s (120 k-points, bands at 45 k-points) on 16 vCPUs, summing to 52 s.", "r²SCAN+U+rVV10+SOC single point with band energies (20 atoms, 16 k-points, bands at 12 k-points): 48 s on 16 vCPUs (Intel Xeon).", "Together these used 76 vCPU-minutes."]}}